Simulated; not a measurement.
{"material": "amorphous SiO₂/largely crystalline HfO₂ with an oxide layer of 50% La and 50% Pm", "family": "dipole layers between amorphous silica and largely crystalline hafnia", "design": {"dopant": "La", "codopant": "Pm", "share": 50}, "added_cations_1e14_per_cm2": {"La": 3.63, "Pm": 3.63}, "method": "Learned potentials made this structure. NEP89 quenched the two films, and PET-MAD relaxed them, and then, with every mass set to 25 u, melted the middle of the stack at 5000 K, held it at 3200 K for 4.5 ps, cooled it to 1400 K in 9 ps and then to 100 K, and relaxed it. r²SCAN in our DFT code at 500 eV (PAW, Γ point, dipole correction) then relaxed it for up to 12 steps, towards 0.12 eV/Å. Atoms tagged 0 stayed where the potentials put them, and those tagged 2 moved as one body. The undoped stacks' and crystalline oxides' values were calculated beforehand in our DFT code, with the same PAW files. A threshold shift is the vacuum step of a blank, which is the same stack with a layer of HfO₂, less this stack's. The learned potential is poor for open 4f shells, so it melted La in place of Pm, and only the DFT relaxation tells the two apart. There Pm is trivalent, with its 4f electrons held in the core, so their levels are left out of the gap.", "check_against_measurements": "This method missed its check: for six elements, differences between mean shifts were 0.32 V off, where 0.25 was allowed and predicting no change gives 0.44. That supports a large change's direction, and not its size. The other quantities are unchecked. No measured shift was compared for Pm.", "limits": "There is no silicon channel, gate metal or fixed charge, and the layer was put at the interface by hand. The potentials have no explicit long-range electrostatics. PET-MAD's energies favour large dipoles more than r²SCAN's do, so it probably exaggerates differences between layers. The slab's free faces can set its gap. The melt's height is fixed by an assumed volume for each oxide, which the added thickness mostly repeats.", "note": "This is one small glass. Its step scatters from glass to glass by 0.6 to 1.2 V, depending on the layer, so only the mean of many is a prediction. A state's shares are as our DFT code divides it among the atoms, and another division would give other shares.", "caution": "Some of these results are doubtful; see the notes after them.", "zero_of_the_shifts": "The blank only adds HfO₂ to HfO₂, which should shift nothing, yet its vacuum step lies 0.26 ± 0.05 V from that of the stack with no layer, for an unknown cause. So the zero of these shifts is unsure by about that much, and those from the blank were mostly more negative than the measured ones.", "threshold_shift_of_all_cells_V": {"mean": -0.675, "standard_error": 0.064, "cells": 128, "mean_from_the_stack_with_no_layer": -0.411}, "r2SCAN": {"vacuum_step_hafnia_less_silica_eV": -1.878, "slab_gap_eV": 3.647, "highest_filled_state_shares": {"O": 0.95, "Si": 0.03, "Hf": 0.0, "La": 0.02, "Pm": 0.0}, "lowest_empty_state_shares": {"O": 0.39, "Si": 0.0, "Hf": 0.61, "La": 0.0, "Pm": 0.0}, "threshold_shift_V": 0.928, "largest_force_left_eV_per_angstrom": 0.379, "dopants": {"La": {"effective_coordination_number": 4.9, "oxygen_bond_angstrom": 2.408, "share_of_its_oxygens_on_Si": 0.6, "share_of_its_oxygens_on_Hf": 0.4}, "Pm": {"effective_coordination_number": 5.16, "oxygen_bond_angstrom": 2.352, "share_of_its_oxygens_on_Si": 0.35, "share_of_its_oxygens_on_Hf": 0.53}}, "Si_O_Si_bridges": 41, "oxygens_on_one_Si": 14, "O_O_bonds": 0}, "structure_from_the_learned_potentials": {"cell_angstrom": [10.5, 10.5, 29.0], "elements": "O O O O Si O O Si O O O Si O O Si O O Si O O O O O O O O O O Si O Si O Si O O Si O Si O O O O Si O Si O O Si O O Si Si Si O O Si O O O O O Si Si O Si Si O Si Si Si O O O O O O O O O O Hf Hf Hf Hf Hf O Hf O O Hf Hf O O O O O O O O Hf O O O Hf Hf O Hf O O Hf Hf O Hf O O Hf O O O O O O Hf O O Hf Hf Hf O O Hf Hf Hf O Hf O O O O O O O O O La La La Pm La O O O O Pm O O O O O O Pm O O Pm", "tags": "01000010101100001000110010110110011101110110101010101000111111100011011021212121222121112212122222112212122111122221211112211211211122221111122111111111111111111111", "positions_angstrom": [[1.927, 1.31, 7.422], [8.365, 9.222, 12.403], [3.949, 4.829, 5.651], [0.362, 1.265, 5.301], [1.901, 1.433, 5.789], [4.692, 8.739, 5.167], [3.702, 8.88, 12.097], [2.369, 4.428, 5.781], [0.337, 3.488, 11.814], [0.579, 6.617, 7.225], [9.45, 0.401, 15.972], [2.93, 5.474, 11.916], [9.398, 4.539, 7.002], [5.057, 4.369, 7.852], [8.849, 8.543, 5.847], [2.846, 0.21, 5.275], [6.618, 7.687, 11.226], [0.757, 1.27, 8.539], [10.086, 7.746, 5.126], [2.122, 8.178, 5.646], [0.782, 9.079, 11.816], [8.066, 5.766, 12.011], [7.41, 8.107, 5.214], [7.438, 3.297, 8.227], [5.685, 2.539, 9.95], [5.612, 6.641, 6.461], [4.843, 8.179, 9.538], [0.673, 3.477, 14.463], [5.364, 5.053, 6.421], [2.441, 4.413, 10.758], [4.119, 1.792, 12.923], [6.166, 9.104, 7.285], [8.04, 3.655, 6.75], [0.858, 10.476, 9.492], [0.204, 4.949, 9.374], [8.855, 8.061, 9.0], [9.86, 1.13, 7.734], [0.98, 9.049, 10.225], [4.093, 1.074, 11.442], [0.943, 2.525, 9.49], [2.357, 2.89, 5.228], [7.999, 9.256, 9.686], [7.289, 6.262, 10.689], [6.804, 4.389, 5.94], [0.941, 2.608, 13.093], [1.598, 4.3, 7.237], [2.362, 8.333, 9.86], [5.981, 8.136, 5.977], [6.54, 0.154, 11.278], [1.528, 5.65, 5.026], [5.364, 1.008, 10.43], [9.491, 1.085, 6.147], [6.104, 3.82, 9.038], [8.904, 10.156, 5.695], [3.611, 9.394, 7.473], [0.962, 7.053, 5.708], [1.725, 6.112, 12.796], [6.928, 0.567, 15.322], [8.188, 6.635, 9.389], [10.304, 8.046, 9.694], [6.343, 5.024, 10.146], [7.33, 9.175, 11.174], [3.709, 8.045, 10.744], [8.875, 8.168, 7.421], [4.966, 9.235, 8.364], [0.256, 5.11, 7.74], [3.838, 6.468, 11.048], [0.975, 3.866, 10.362], [3.306, 9.262, 5.874], [7.922, 10.451, 16.412], [5.119, 0.193, 9.079], [8.444, 2.309, 5.927], [2.528, 6.557, 23.912], [8.165, 5.56, 18.017], [2.523, 1.307, 23.914], [4.073, 0.814, 14.253], [6.025, 8.997, 23.97], [4.521, 2.969, 18.742], [4.272, 1.347, 21.96], [1.241, 7.754, 18.262], [9.526, 5.186, 22.44], [4.276, 2.6, 23.544], [0.777, 7.849, 23.542], [7.777, 6.595, 19.728], [7.774, 7.85, 23.542], [3.918, 0.495, 17.815], [0.595, 6.588, 19.764], [9.505, 0.243, 20.342], [7.775, 1.35, 21.959], [0.776, 2.599, 23.543], [0.85, 1.004, 19.893], [2.526, 8.997, 23.974], [9.492, 5.217, 20.314], [0.777, 4.071, 22.154], [0.772, 1.348, 21.958], [2.526, 3.748, 23.972], [9.524, 6.554, 23.912], [7.773, 6.599, 21.957], [4.404, 3.402, 15.708], [4.149, 1.3, 19.744], [6.024, 6.556, 23.912], [9.526, 3.745, 23.965], [0.235, 1.167, 13.174], [2.528, 10.436, 22.445], [9.219, 4.205, 14.921], [6.025, 1.307, 23.914], [6.025, 5.186, 22.441], [1.844, 0.845, 15.603], [5.012, 6.177, 15.612], [2.575, 9.262, 17.972], [2.633, 4.011, 18.728], [7.775, 9.322, 22.154], [6.026, 10.436, 22.444], [9.526, 8.994, 23.965], [6.026, 3.748, 23.969], [7.771, 1.138, 19.739], [4.273, 6.597, 21.955], [8.405, 3.186, 13.445], [6.216, 7.348, 18.738], [2.578, 10.437, 20.24], [6.061, 5.418, 20.344], [4.275, 4.07, 22.155], [4.275, 7.848, 23.542], [5.956, 0.449, 20.261], [3.934, 4.894, 13.075], [7.776, 2.6, 23.543], [3.604, 1.622, 16.108], [0.403, 1.633, 16.722], [4.276, 9.32, 22.155], [2.55, 5.572, 20.281], [9.38, 4.037, 18.565], [4.447, 6.561, 19.758], [9.527, 10.435, 22.442], [0.779, 9.322, 22.156], [2.526, 5.185, 22.442], [7.775, 4.072, 22.153], [7.735, 3.0, 19.137], [9.42, 7.698, 19.567], [10.433, 2.304, 18.74], [2.358, 2.481, 20.001], [9.551, 3.267, 16.651], [9.526, 1.303, 23.915], [0.774, 6.596, 21.958], [3.952, 5.475, 18.107], [8.242, 0.946, 13.39], [3.008, 5.199, 15.116], [2.098, 9.775, 13.634], [10.072, 7.23, 12.746], [6.299, 4.582, 13.368], [3.896, 8.31, 19.062], [9.662, 6.123, 14.88], [0.966, 0.106, 18.039], [7.641, 0.387, 17.942], [5.462, 8.106, 16.627], [0.756, 5.033, 18.418], [3.232, 8.728, 16.22], [2.599, 2.467, 13.001], [5.54, 2.531, 12.963], [7.292, 4.503, 15.448], [0.421, 8.472, 14.575], [6.021, 4.358, 17.302], [2.141, 2.934, 17.056], [7.839, 8.806, 16.36], [9.972, 7.84, 16.444]]}, "structure_after_r2SCAN": {"cell_angstrom": [10.5, 10.5, 29.0], "elements": "O O O O Si O O Si O O O Si O O Si O O Si O O O O O O O O O O Si O Si O Si O O Si O Si O O O O Si O Si O O Si O O Si Si Si O O Si O O O O O Si Si O Si Si O Si Si Si O O O O O O O O O O Hf Hf Hf Hf Hf O Hf O O Hf Hf O O O O O O O O Hf O O O Hf Hf O Hf O O Hf Hf O Hf O O Hf O O O O O O Hf O O Hf Hf Hf O O Hf Hf Hf O Hf O O O O O O O O O La La La Pm La O O O O Pm O O O O O O Pm O O Pm", "tags": "01000010101100001000110010110110011101110110101010101000111111100011011021212121222121112212122222112212122111122221211112211211211122221111122111111111111111111111", "positions_angstrom": [[1.927, 1.31, 7.422], [8.24, 9.186, 12.327], [3.949, 4.829, 5.651], [0.362, 1.265, 5.301], [1.901, 1.433, 5.789], [4.692, 8.739, 5.167], [3.703, 8.834, 12.105], [2.369, 4.428, 5.781], [0.069, 3.585, 11.734], [0.579, 6.617, 7.225], [9.085, 0.743, 15.513], [2.692, 5.568, 11.831], [9.398, 4.539, 7.002], [5.057, 4.369, 7.852], [8.849, 8.543, 5.847], [2.846, 0.21, 5.275], [6.554, 7.577, 11.204], [0.757, 1.27, 8.539], [10.086, 7.746, 5.126], [2.122, 8.178, 5.646], [0.737, 9.152, 11.75], [8.183, 5.824, 12.008], [7.41, 8.107, 5.214], [7.438, 3.297, 8.227], [5.63, 2.507, 9.878], [5.612, 6.641, 6.461], [4.824, 8.206, 9.558], [0.202, 3.165, 14.292], [5.364, 5.053, 6.421], [2.269, 4.46, 10.712], [3.824, 1.894, 12.644], [6.166, 9.104, 7.285], [8.04, 3.655, 6.75], [0.908, 10.436, 9.42], [0.09, 4.964, 9.343], [8.798, 8.048, 8.989], [9.86, 1.13, 7.734], [0.959, 9.026, 10.178], [3.891, 1.016, 11.254], [0.876, 2.513, 9.517], [2.357, 2.89, 5.228], [7.874, 9.209, 9.65], [7.346, 6.206, 10.686], [6.804, 4.389, 5.94], [0.609, 2.497, 12.848], [1.598, 4.3, 7.237], [2.323, 8.243, 9.869], [5.981, 8.136, 5.977], [6.361, 0.07, 11.239], [1.528, 5.65, 5.026], [5.248, 0.998, 10.358], [9.491, 1.085, 6.147], [6.1, 3.798, 9.028], [8.904, 10.156, 5.695], [3.611, 9.394, 7.473], [0.962, 7.053, 5.708], [1.501, 6.381, 12.545], [6.536, 0.151, 15.029], [8.153, 6.604, 9.343], [10.231, 8.051, 9.713], [6.386, 4.951, 10.198], [7.185, 9.1, 11.123], [3.685, 8.012, 10.745], [8.875, 8.168, 7.421], [4.966, 9.235, 8.364], [0.256, 5.11, 7.74], [3.824, 6.422, 11.054], [0.818, 3.89, 10.325], [3.306, 9.262, 5.874], [7.756, 10.472, 16.08], [5.112, 0.216, 8.986], [8.444, 2.309, 5.927], [2.199, 6.858, 23.391], [7.888, 5.861, 17.527], [2.195, 1.609, 23.394], [3.93, 1.095, 14.07], [5.696, 9.298, 23.45], [4.164, 3.178, 18.069], [3.944, 1.648, 21.44], [1.001, 8.024, 17.789], [9.197, 5.487, 21.92], [3.947, 2.901, 23.024], [0.448, 8.15, 23.021], [7.466, 6.897, 19.2], [7.446, 8.151, 23.021], [3.69, 0.689, 17.338], [0.307, 6.869, 19.28], [9.195, 0.58, 19.828], [7.446, 1.651, 21.439], [0.447, 2.9, 23.022], [0.548, 1.292, 19.346], [2.197, 9.299, 23.453], [9.182, 5.513, 19.814], [0.448, 4.372, 21.633], [0.443, 1.65, 21.438], [2.197, 4.05, 23.451], [9.195, 6.855, 23.392], [7.444, 6.9, 21.437], [4.349, 3.812, 15.354], [3.834, 1.56, 19.22], [5.695, 6.857, 23.391], [9.197, 4.046, 23.445], [-0.113, 1.085, 12.795], [2.199, 10.737, 21.925], [8.887, 4.371, 14.394], [5.696, 1.608, 23.394], [5.696, 5.487, 21.92], [1.718, 1.061, 15.352], [4.92, 6.626, 15.339], [2.261, 9.552, 17.333], [2.275, 4.274, 18.226], [7.446, 9.624, 21.634], [5.697, 10.737, 21.924], [9.197, 9.295, 23.445], [5.697, 4.049, 23.448], [7.435, 1.409, 19.26], [3.944, 6.898, 21.434], [7.908, 3.201, 13.138], [5.888, 7.616, 18.189], [2.265, 10.737, 19.75], [5.728, 5.729, 19.806], [3.946, 4.372, 21.634], [3.946, 8.149, 23.022], [5.624, 0.712, 19.775], [3.483, 4.946, 13.105], [7.447, 2.901, 23.022], [3.433, 2.082, 15.808], [0.124, 1.976, 16.149], [3.947, 9.622, 21.635], [2.218, 5.855, 19.772], [9.062, 4.292, 18.053], [4.11, 6.895, 19.203], [9.198, 10.737, 21.922], [0.45, 9.623, 21.635], [2.197, 5.486, 21.921], [7.446, 4.373, 21.632], [7.455, 3.258, 18.667], [9.128, 7.965, 18.998], [10.34, 2.722, 18.195], [2.107, 2.765, 19.522], [9.126, 3.533, 16.196], [9.197, 1.605, 23.394], [0.446, 6.898, 21.437], [3.596, 5.745, 17.607], [7.99, 0.97, 13.15], [2.8, 5.891, 15.015], [2.003, 9.884, 13.53], [9.961, 7.461, 12.689], [5.866, 4.757, 13.107], [3.585, 8.633, 18.49], [9.773, 6.122, 14.593], [0.646, 0.38, 17.556], [7.349, 0.548, 17.529], [5.334, 8.639, 16.166], [0.409, 5.404, 17.858], [3.044, 8.823, 15.684], [2.238, 2.36, 12.694], [5.138, 2.767, 12.543], [7.095, 4.93, 15.029], [0.294, 8.604, 14.547], [5.736, 4.855, 16.845], [1.879, 3.379, 16.469], [7.84, 8.849, 16.215], [9.727, 7.664, 16.232]]}, "notes_on_the_results": {"known_limit": "Where our DFT code holds a lanthanide's 4f shell in the core, it uses pslibrary's PAW files with an added f projector. That projector was set by agreement with VASP, so a repeat in VASP isn't wholly independent. "}, "run_times": ["melt and quench of 2 cells with the learned potential PET-MAD, 64 runs (164 atoms): 2,078 to 4,706 s each on 4 vCPUs (AMD EPYC, Intel Xeon).", "r²SCAN relaxation in our DFT code, 128 runs (164 atoms): 149 to 1,070 s each on 16 vCPUs (AMD EPYC, Intel Xeon).", "HSE06 single point in our DFT code, 4 runs (164 atoms): 526 to 915 s each on 16 vCPUs (AMD EPYC, Intel Xeon)."]}